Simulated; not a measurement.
{"formula": "SrAl2SnSi", "space_group": "P3m1", "property": "Bader charges", "method": {"name": "r²SCAN, with Bader's analysis of the density", "program": "our DFT code", "known_error": "In our tests on over 100 crystals, our DFT code's and VASP's mean charges of an element differed by 0.01 e in the median, and by about 0.3 e at most, in perchlorates, where our DFT code's match a calculation with all the electrons."}, "notes": ["A Bader charge is not an oxidation state: in a salt it's usually smaller, and in an alloy it also counts how the atoms share the space.", "Our own script averages the atoms' charges, and gives any maximum of the density on a bond between two like atoms of a non-metal or metalloid to those atoms.", "Electrons between the atoms, as in an electride, count as an atom's unless the density has a maximum there.", "The values leave out spin–orbit coupling."], "structure": {"cell": {"a": 4.355, "c": 7.693}, "sites": [["Sr", "1a", 0, 0, 0], ["Al", "1b", "1/3", "2/3", 0.3499], ["Al", "1c", "2/3", "1/3", 0.5937], ["Sn", "1b", "1/3", "2/3", 0.7167], ["Si", "1c", "2/3", "1/3", 0.2612]], "relaxed_in": "r²SCAN", "starting_structure": "a calculated one from the Open Quantum Materials Database"}, "values": {"mean_charges_e": {"Sr": 1.38, "Al": 1.57, "Sn": -2.11, "Si": -2.42}, "mean_basin_volumes_Å3": {"Sr": 20.4, "Al": 11.2, "Sn": 43.9, "Si": 39.6}}, "ground_state": {"method": "r²SCAN", "program": "our DFT code", "energy_above_hull_meV_per_atom": 54, "magnetic_order": "none"}, "run_times": {"this_property": ["Our DFT code, r²SCAN single point with Bader charges (5 atoms, 972 k-points): 25 s on 4 vCPUs (Intel Xeon)."]}}